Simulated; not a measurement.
{"formula": "Zr2SnGeTe2", "space_group": "P-4m2", "property": "Bader charges", "method": {"name": "r²SCAN, with Bader's analysis of the density", "program": "our DFT code", "known_error": "In our tests on over 100 crystals, our DFT code's and VASP's mean charges of an element differed by 0.01 e in the median, and by about 0.3 e at most, in perchlorates, where our DFT code's match a calculation with all the electrons."}, "notes": ["A Bader charge is not an oxidation state: in a salt it's usually smaller, and in an alloy it also counts how the atoms share the space.", "Our own script averages the atoms' charges, and gives any maximum of the density on a bond between two like atoms of a non-metal or metalloid to those atoms.", "Electrons between the atoms, as in an electride, count as an atom's unless the density has a maximum there.", "The values leave out spin–orbit coupling."], "structure": {"cell": {"a": 3.987, "c": 8.74}, "sites": [["Zr", "2g", 0, 0.5, 0.2561], ["Sn", "1a", 0, 0, 0], ["Ge", "1b", 0.5, 0.5, 0], ["Te", "2g", 0, 0.5, 0.621]], "relaxed_in": "r²SCAN", "starting_structure": "a calculated one from the Open Quantum Materials Database"}, "values": {"mean_charges_e": {"Zr": 1.56, "Sn": -0.35, "Ge": -0.82, "Te": -0.97}, "mean_basin_volumes_Å3": {"Zr": 15.3, "Sn": 23.9, "Ge": 22.4, "Te": 31.0}}, "ground_state": {"method": "r²SCAN", "program": "our DFT code", "energy_above_hull_meV_per_atom": 11, "magnetic_order": "none"}, "run_times": {"this_property": ["Our DFT code, r²SCAN single point with Bader charges (6 atoms, 648 k-points): 21 s on 4 vCPUs (AMD EPYC)."]}}